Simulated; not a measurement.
{"formula": "RbBa(BF4)F2", "space_group": "P1", "property": "effective masses", "method": {"name": "r²SCAN without spin–orbit coupling or phonons, as the bare bands' conductivity masses, averaged over each edge's carriers at 300 K", "program": "The DFT code and BoltzTraP2 26.3.1", "known_error": "We have no test on bands as narrow as its holes', whose masses depend strongly on the functional, and whose real carriers often hop as small polarons, while in our tests the electrons' masses of 12 semiconductors were 8% off HSE06's."}, "notes": ["A carrier's mass is the harmonic mean over directions.", "The distance to the next band is the least at one k-point, among the states within 0.1 eV of the edge.", "Values are capped at 50 mₑ. A heavier mass is only rough, and the interpolation's noise can make it far too light.", "Coordinates of k are in the reciprocal axes of the conventional cell.", "The remaining notes are on the crystal's structure and ground state.", "The gap of a halide in r²SCAN is typically 25 to 35% too narrow, by our tests."], "caution": "The crystal's structure or ground state is in some doubt; see the notes after the results.", "structure": {"cell": {"a": 4.572, "b": 4.49, "c": 7.722, "alpha": 105.84, "beta": 106.56, "gamma": 91.04}, "sites": [["Rb", "1a", 0, 0, 0], ["Ba", "1a", 0.3163, 0.3163, 0.6161], ["B", "1a", 0.6939, 0.5978, 0.3032], ["F", "1a", 0.3851, 0.898, 0.781], ["F", "1a", 0.6771, 0.2893, 0.3157], ["F", "1a", 0.5017, 0.608, 0.1306], ["F", "1a", 0.6164, 0.7902, 0.4552], ["F", "1a", 0.889, 0.3966, 0.7713], ["F", "1a", 1.0008, 0.6861, 0.3199]], "relaxed_in": "r²SCAN", "starting_structure": "a calculated one from the Alexandria database"}, "values": {"electron_mass_mₑ": 0.62, "electron_masses_by_direction_mₑ": {"at 11° from the normal to the ab plane": 0.57, "at 7° from [110]": 0.63, "at 11° from [1−10]": 0.66}, "electron_density_of_states_mass_mₑ": 0.61, "effective_density_of_conduction_states_at_300_K_per_cm3": 1.2e+19, "conduction_bottom_at": "Γ", "distance_to_the_next_conduction_band_eV": 1.58, "hole_mass_mₑ": 8.1, "hole_masses_by_direction_mₑ": {"along [110]": 4.2, "along [1−10]": 7.8, "normal to the ab plane": "over 50"}, "hole_density_of_states_mass_mₑ": 10, "effective_density_of_valence_states_at_300_K_per_cm3": 8.2e+20, "valence_top_at": "zone-boundary point k = (0.5, 0.5, −0.5)", "distance_to_the_next_valence_band_eV": 0.07}, "ground_state": {"method": "r²SCAN", "program": "dft", "energy_above_hull_meV_per_atom": 66, "magnetic_order": "none"}, "notes_on_the_results": {"notes": ["Holes, whose edge lies at the zone-boundary point k = (0.5, 0.5, −0.5): 4.15 mₑ along [110], 7.82 along [1−10] and 9500 normal to the ab plane, with a harmonic mean of 8.13. Their density-of-states mass, with all bands and valleys, is 10.2 mₑ. At the edge's own wavevector, the next band lies 0.17 eV lower. Among the states within 0.1 eV of the edge, that vertical distance falls to about 0.07 eV.", "The remaining notes are on the crystal's structure and ground state.", "The crystal's relaxation moved far from the starting structure."]}, "run_times": {"this_property": ["r²SCAN single point with band energies, 5 runs (9 atoms, 72 k-points): from 7 s (bands at 320 k-points) to 20 s (bands at 306 k-points) on 16 vCPUs (Intel Xeon), summing to 68 s.", "BoltzTraP2, band interpolation and Boltzmann transport (9 atoms, 6 bands, 663 irreducible k-points): 21 s on 4 vCPUs (AMD EPYC).", "Together these used 20 vCPU-minutes."]}}